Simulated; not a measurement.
{"formula": "KCu3S2", "space_group": "C2/m", "property": "relaxed structure and ground state", "method": {"name": "r²SCAN", "program": "dft", "in_general": "The crystal is relaxed with density functional theory in a plane-wave PAW code, using r²SCAN, a meta-GGA functional, with spin. DFT starts from a learned potential's guess (PET-MAD or PET-OMat) where that lies near the starting structure, and from the starting structure too where the guess goes far. A few collinear magnetic orders are tried wherever a moment survives, and the relaxation keeps the starting symmetry unless such an order lowers it. All this is at 0 K, for perfectly ordered crystals, without zero-point energy, spin–orbit coupling, a Hubbard U or long-range dispersion forces."}, "values": {"volume_Å3_per_atom": 17.76, "density_g_per_cm3": 4.58, "formation_energy_eV_per_atom": -0.574, "cohesive_energy_eV_per_atom": 3.65, "band_gap_eV": 0.77, "least_direct_gap_eV": 0.85, "magnetic_order": "none"}, "structure": {"cell": {"a": 14.52, "b": 3.869, "c": 8.246, "beta": 113.04}, "sites": [["K", "4i", 0.1338, 0, 0.0434], ["Cu", "4i", 0.0649, 0, 0.4115], ["Cu", "4i", 0.31, 0, 0.5799], ["Cu", "4i", 0.4061, 0, 0.3614], ["S", "4i", 0.1935, 0, 0.691], ["S", "4i", 0.4774, 0, 0.7589]], "relaxed_in": "r²SCAN", "starting_structure": "a measured one from the Crystallography Open Database", "before_relaxation": {"space_group": "C2/m", "cell": {"a": 14.773, "b": 3.946, "c": 8.182, "beta": 113.5}, "sites": [["K", "4i", 0.1346, 0, 0.0433], ["Cu", "4i", 0.0606, 0, 0.4021], ["Cu", "4i", 0.3116, 0, 0.5735], ["Cu", "4i", 0.4036, 0, 0.3564], ["S", "4i", 0.1953, 0, 0.6847], ["S", "4i", 0.4796, 0, 0.7605]]}}, "measured": ["Measured at an unlisted temperature: a = 14.773 Å, b = 3.946 Å, c = 8.182 Å and β = 113.50° (Zeitschrift für Naturforschung B 32, 11, 1977; COD 7221193). The relaxed volume is 2.5% smaller. In the measured cell, the relaxed fractional coordinates put every atom within 0.08 Å of its measured place."], "notes_on_the_results": {"notes": ["Relaxed KCu₃S₂: space group C2/m, 12 atoms in the primitive cell, 17.76 Å³ per atom, 4.58 g/cm³", "Neighbours: K has 7 S at 3.20 to 3.34 Å. Cu1 has 3 S at 2.33 Å and 7 Cu at 2.61 to 2.91 Å. Cu2 has 2 S at 2.22 and 2.30 Å (121° apart) and 5 Cu (2 at 2.59, 2 at 2.64 and 1 at 2.68 Å) [2 more S at 2.94 Å]. Cu3 has 3 S (1 at 2.27 and 2 at 2.35 Å) and 6 Cu at 2.61 to 2.91 Å [1 more S at 3.03 Å]. S1 has 4 Cu (1 at 2.22, 1 at 2.33 and 2 at 2.35 Å) and 3 K (2 at 3.24 and 1 at 3.34 Å). S2 has 4 Cu (1 at 2.27, 1 at 2.30 and 2 at 2.33 Å) and 4 K (2 at 3.20 and 2 at 3.33 Å) [SCu₄K₄ square antiprism]. The shortest K–Cu distance is 3.47 Å and K–K 3.66 Å.", "Formation energy: −0.574 eV per atom, from bcc K (space group Im-3m), fcc Cu (space group Fm-3m) and orthorhombic S₈ (space group Fddd).", "Magnetism: no moments survive from a start with parallel spins.", "Band gap (r²SCAN): 0.77 eV, indirect, from the zone-boundary point k = (1, 0, −0.5) to Γ. The least direct gap is 0.85 eV, at Γ. Here k is in the reciprocal axes of the conventional cell."]}, "run_times": {"this_calculation": ["r²SCAN single point, 2 runs (12 atoms): 20 s (48 k-points, spin-polarised) and 28 s (200 k-points) on 4 vCPUs (AMD EPYC).", "r²SCAN single point (12 atoms, 240 k-points): 7 s on 16 vCPUs (AMD EPYC).", "r²SCAN relaxation (12 atoms, 96 k-points, 5 steps): 6 s on 16 vCPUs (AMD EPYC).", "r²SCAN single point with band energies (12 atoms, 108 k-points, bands at 181 k-points): 7 s on 16 vCPUs (AMD EPYC).", "r²SCAN single point with band energies (12 atoms, 108 k-points, bands at 20 k-points): 14 s on 4 vCPUs (AMD EPYC).", "Together these used 9.5 vCPU-minutes."]}}